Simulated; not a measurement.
{"formula": "C13H10N2O4", "space_group": "P2_1", "property": "orbital make-up of the electronic states", "method": {"name": "r²SCAN+rVV10, with Löwdin's projections of the states", "program": "our DFT code", "known_error": "In our tests on 61 crystals, our DFT code and VASP agreed within 0.05 eV on a centre and 1 point on a share nine times in ten, but another choice of orbitals often changes a share by 10 to 60% of itself, and typically moves a centre by 0.1 eV, or by 0.3 for an early metal's d and 0.7 for a metal's p."}, "notes": ["Our DFT code projects the states on free atoms' orbitals, made orthogonal by Löwdin's method, and our own script averages over energy, so counts and shares are approximate.", "A shell's centre is the mean energy of the middle 80% of its filled states, over all its element's atoms, and its marks are the means around their 10% and 90% points. Its count includes its share of the bonds, so a formally empty shell has one too.", "What a shell has below the lowest energy that is counted, as in the 2s bands of N, O and F, is left out, so its count can be short.", "Energies are from the valence-band top, and states are counted down to −12 eV. A shell may have gaps between its marks, so its centre is a mean and needn't be a level. Weight in a distant band can pull a mark far out, and the centre too.", "The shares of the highest filled and the lowest empty state are means over any states that are degenerate with them. Those within 0.3 eV can differ, since a flatter band nearby can outweigh that state.", "The rest of the states lies in shells that aren't named, such as most elements' outer s, or in no orbital, as between the atoms.", "The remaining notes are on the crystal's structure and ground state.", "In a crystal of molecules, the gap in r²SCAN+rVV10 was typically 35 to 45% narrower than by G₀W₀ in our tests."], "structure": {"cell": {"a": 5.946, "b": 5.064, "c": 18.27, "beta": 91.42}, "sites": [["C", "2a", 0.0098, 0, 0.1161], ["C", "2a", 0.0914, 0.6199, 0.8248], ["C", "2a", 0.1038, 0.2991, 0.9207], ["C", "2a", 0.1736, 0.8756, 0.5533], ["C", "2a", 0.1865, 0.0786, 0.6045], ["C", "2a", 0.1707, 0.2294, 0.2665], ["C", "2a", 0.3057, 0.5528, 0.8032], ["C", "2a", 0.3159, 0.2273, 0.8975], ["C", "2a", 0.3487, 0.6945, 0.5496], ["C", "2a", 0.3707, 0.0971, 0.6523], ["C", "2a", 0.42, 0.353, 0.84], ["C", "2a", 0.466, 0.2105, 0.4027], ["C", "2a", 0.4562, 0.4115, 0.3505], ["H", "2a", 0.0281, 0.1991, 0.9662], ["H", "2a", 0.0286, 0.8593, 0.5164], ["H", "2a", 0.0525, 0.2229, 0.6084], ["H", "2a", 0.1741, 0.0638, 0.0991], ["H", "2a", 0.2377, 0.6197, 0.2804], ["H", "2a", 0.3314, 0.0678, 0.4058], ["H", "2a", 0.3778, 0.6538, 0.7571], ["H", "2a", 0.3439, 0.538, 0.5091], ["H", "2a", 0.3803, 0.2536, 0.6925], ["H", "2a", 0.4137, 0.7925, 0.1757], ["O", "2a", 0.0218, 0.3175, 0.214], ["O", "2a", 0.2004, 0.9962, 0.2802], ["O", "2a", 0.3385, 0.8926, 0.9827], ["O", "2a", 0.3789, 0.4501, 0.0879], ["N", "2a", 0.2767, 0.4354, 0.2989], ["N", "2a", 0.4336, 0.009, 0.9335]], "relaxed_in": "r²SCAN+rVV10", "starting_structure": "a measured one from the Crystallography Open Database"}, "values": {"filled_shells": {"C 2p": {"electrons_per_atom": 2.7, "centre_eV": -4.74, "lower_mark_eV": -9.5, "upper_mark_eV": -0.9}, "H 1s": {"electrons_per_atom": 0.7, "centre_eV": -5.91, "lower_mark_eV": -9.9, "upper_mark_eV": -3.1}, "O 2p": {"electrons_per_atom": 4.4, "centre_eV": -3.81, "lower_mark_eV": -8.3, "upper_mark_eV": -1.3}, "N 2p": {"electrons_per_atom": 2.8, "centre_eV": -6.61, "lower_mark_eV": -10.0, "upper_mark_eV": -1.4}}, "shares_within_0.3_eV_of_the_valence_band_top_percent": {"C 2p": 68, "N 2p": 22, "O 2p": 9, "the rest": 1}, "shares_within_0.3_eV_of_the_conduction_band_bottom_percent": {"O 2p": 41, "C 2p": 30, "N 2p": 25, "the rest": 3}, "shares_of_the_highest_filled_state_percent": {"C 2p": 67, "N 2p": 23, "O 2p": 8, "the rest": 1}, "shares_of_the_lowest_empty_state_percent": {"O 2p": 39, "C 2p": 33, "N 2p": 23, "the rest": 4}}, "ground_state": {"method": "r²SCAN+rVV10", "program": "our DFT code", "energy_above_hull_meV_per_atom": 331, "magnetic_order": "none"}, "run_times": {"this_property": ["Our DFT code, r²SCAN+rVV10 single point with density of states (58 atoms, 75 k-points, 330-point k-mesh for the density of states): 3.4 min on 16 vCPUs (Intel Xeon)."]}}